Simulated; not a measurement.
{"material": "amorphous SiO₂/largely crystalline HfO₂ with an oxide layer of 75% Sn and 25% C", "family": "dipole layers between amorphous silica and largely crystalline hafnia", "design": {"dopant": "C", "codopant": "Sn", "share": 75}, "added_cations_1e14_per_cm2": {"C": 1.81, "Sn": 5.44}, "method": "Learned potentials made this structure. NEP89 quenched the two films, and PET-MAD relaxed them, and then, with every mass set to 25 u, melted the middle of the stack at 5000 K, held it at 3200 K for 4.5 ps, cooled it to 1400 K in 9 ps and then to 100 K, and relaxed it. r²SCAN at 500 eV (PAW, Γ point, dipole correction) then relaxed it for up to 12 steps, towards 0.12 eV/Å. Atoms tagged 0 stayed where the potentials put them, and those tagged 2 moved as one body. The undoped stacks' and crystalline oxides' values were calculated beforehand in the DFT code, with the same PAW files. A threshold shift is the vacuum step of a blank, which is the same stack with a layer of HfO₂, less this stack's. In trials with C alone, no chain of bonds joined the silica to the hafnia in 12 of 16 cells. The shift of such a cell is that of two separate faces with the oxide between them, and not of a bonded gate stack. About half of the carbon was free CO₂.", "check_against_measurements": "This method missed its check: for six elements, differences between mean shifts were 0.32 V off, where 0.25 was allowed and predicting no change gives 0.44. That supports a large change's direction, and not its size. The other quantities are unchecked. No measured shift was compared for C. No measured shift was compared for Sn.", "limits": "There is no silicon channel, gate metal or fixed charge, and the layer was put at the interface by hand. The potentials have no explicit long-range electrostatics. PET-MAD's energies favour large dipoles more than r²SCAN's do, so it probably exaggerates differences between layers. The slab's free faces can set its gap. The melt's height is fixed by an assumed volume for each oxide, which the added thickness mostly repeats.", "note": "This is one small glass. Its step scatters from glass to glass by 0.6 to 1.2 V, depending on the layer, so only the mean of many is a prediction. A state's shares are as the DFT code divides it among the atoms, and another division would give other shares.", "zero_of_the_shifts": "The blank only adds HfO₂ to HfO₂, which should shift nothing, yet its vacuum step lies 0.26 ± 0.05 V from that of the stack with no layer, for an unknown cause. So the zero of these shifts is unsure by about that much, and those from the blank were mostly more negative than the measured ones. This layer's mean shift is negative from the blank and positive from the stack with no layer, so the calculation doesn't show which way it moves a threshold.", "threshold_shift_of_all_cells_V": {"mean": -0.036, "standard_error": 0.083, "cells": 109, "mean_from_the_stack_with_no_layer": 0.243}, "r2SCAN": {"vacuum_step_hafnia_less_silica_eV": -1.903, "slab_gap_eV": 3.218, "highest_filled_state_shares": {"O": 0.96, "Si": 0.0, "Hf": 0.03, "Sn": 0.01, "C": 0.0}, "lowest_empty_state_shares": {"O": 0.57, "Si": 0.01, "Hf": 0.06, "Sn": 0.35, "C": 0.01}, "threshold_shift_V": 0.953, "largest_force_left_eV_per_angstrom": 0.782, "dopants": {"C": {"effective_coordination_number": 2.49, "oxygen_bond_angstrom": 1.223, "share_of_its_oxygens_on_Si": 0.0, "share_of_its_oxygens_on_Hf": 0.2}, "Sn": {"effective_coordination_number": 4.6, "oxygen_bond_angstrom": 2.002, "share_of_its_oxygens_on_Si": 0.26, "share_of_its_oxygens_on_Hf": 0.56}}, "Si_O_Si_bridges": 44, "oxygens_on_one_Si": 8, "O_O_bonds": 0}, "structure_from_the_learned_potentials": {"cell_angstrom": [10.5, 10.5, 30.0], "elements": "O O O O Si O O Si O O O Si O O Si O O Si O O O O O O O O O O Si O Si O Si O O Si O Si O O O O Si O Si O O Si O O Si Si Si O O Si O O O O O Si Si O Si Si O Si Si Si O O O O O O O O O O Hf Hf Hf Hf Hf O Hf O O Hf Hf O O O O O O O O Hf O O O Hf Hf O Hf O O Hf Hf O Hf O O Hf O O O O O O Hf O O Hf Hf Hf O O Hf Hf Hf O Hf O O O O O O O O O Sn C O Sn O O O O C Sn O O Sn O O O Sn O O O O Sn O O", "tags": "010000101011000010001100101101100111011101101010101010001111111000110110212121212221211122121222221122121221111222212111122112112111222211111221111111111111111111111111", "positions_angstrom": [[1.927, 1.31, 7.859], [3.829, 7.824, 12.106], [3.949, 4.829, 6.088], [0.362, 1.265, 5.738], [1.901, 1.433, 6.226], [4.692, 8.739, 5.604], [6.076, 9.417, 11.935], [2.369, 4.428, 6.218], [1.266, 1.426, 12.235], [0.579, 6.617, 7.662], [0.509, 6.694, 11.882], [7.634, 8.309, 16.413], [9.398, 4.539, 7.439], [5.057, 4.369, 8.288], [8.849, 8.543, 6.283], [2.846, 0.21, 5.712], [1.404, 9.199, 12.038], [0.757, 1.27, 8.975], [10.086, 7.746, 5.562], [2.122, 8.178, 6.083], [8.708, 10.324, 12.587], [8.736, 5.4, 11.792], [7.41, 8.107, 5.65], [7.438, 3.297, 8.664], [5.172, 3.145, 10.44], [5.612, 6.641, 6.897], [4.828, 7.858, 9.662], [2.259, 7.522, 10.113], [5.364, 5.053, 6.858], [0.385, 4.013, 12.091], [4.232, 4.077, 11.406], [6.166, 9.104, 7.722], [8.04, 3.655, 7.187], [2.817, 3.322, 11.451], [0.002, 5.208, 9.762], [8.792, 8.476, 9.476], [9.86, 1.13, 8.171], [1.955, 0.132, 11.53], [3.601, 0.311, 11.765], [0.69, 2.582, 9.934], [2.357, 2.89, 5.664], [8.084, 9.859, 10.069], [7.438, 6.211, 11.257], [6.804, 4.389, 6.376], [1.286, 2.851, 11.44], [1.598, 4.3, 7.673], [4.35, 5.201, 18.695], [5.981, 8.136, 6.414], [6.518, 1.138, 11.512], [1.528, 5.65, 5.463], [5.145, 0.222, 11.294], [9.491, 1.085, 6.584], [6.142, 3.954, 9.425], [8.904, 10.156, 6.132], [3.611, 9.394, 7.91], [0.962, 7.053, 6.144], [5.012, 4.137, 12.813], [10.305, 8.443, 10.022], [7.936, 7.348, 10.221], [1.418, 0.16, 9.983], [6.641, 5.206, 10.29], [7.52, 10.309, 11.541], [3.744, 7.149, 10.663], [8.875, 8.168, 7.858], [4.966, 9.235, 8.801], [0.256, 5.11, 8.177], [3.941, 5.545, 10.763], [10.282, 5.334, 11.374], [3.306, 9.262, 6.31], [0.989, 7.981, 11.015], [5.108, 0.04, 9.696], [8.444, 2.309, 6.364], [2.576, 6.532, 24.475], [2.56, 0.131, 20.822], [2.572, 1.283, 24.478], [2.124, 2.053, 15.925], [6.074, 8.972, 24.534], [6.049, 0.144, 20.946], [4.321, 1.322, 22.524], [5.88, 4.249, 16.247], [9.574, 5.161, 23.004], [4.324, 2.575, 24.108], [0.825, 7.824, 24.105], [0.816, 6.48, 20.385], [7.823, 7.825, 24.105], [2.534, 10.24, 17.069], [9.254, 9.434, 19.032], [4.88, 9.434, 14.583], [7.823, 1.325, 22.523], [0.824, 2.574, 24.106], [0.762, 1.268, 20.316], [2.574, 8.972, 24.537], [0.79, 5.958, 15.111], [0.825, 4.046, 22.717], [0.82, 1.323, 22.522], [2.574, 3.724, 24.535], [9.572, 6.529, 24.476], [7.821, 6.574, 22.521], [8.695, 8.124, 17.604], [2.857, 9.368, 19.003], [6.072, 6.531, 24.475], [9.574, 3.72, 24.529], [2.668, 5.298, 20.812], [2.576, 10.411, 23.009], [2.612, 4.184, 18.936], [6.074, 1.282, 24.478], [6.074, 5.161, 23.004], [7.982, 5.304, 18.658], [9.496, 5.304, 20.809], [5.95, 9.247, 19.165], [7.633, 1.635, 20.413], [7.823, 9.298, 22.718], [6.074, 10.411, 23.008], [9.574, 8.969, 24.529], [6.074, 3.723, 24.532], [7.391, 1.254, 17.032], [4.322, 6.572, 22.518], [9.926, 7.74, 19.968], [2.675, 3.983, 16.911], [6.114, 5.634, 20.969], [9.535, 2.646, 20.601], [4.324, 4.045, 22.718], [4.323, 7.823, 24.106], [5.469, 1.339, 16.558], [5.972, 2.686, 20.343], [7.824, 2.575, 24.106], [4.527, 10.123, 16.369], [7.829, 6.616, 20.314], [4.324, 9.296, 22.719], [7.627, 8.585, 20.156], [9.504, 3.889, 19.086], [4.393, 6.556, 20.326], [9.575, 10.41, 23.006], [0.828, 9.297, 22.719], [2.574, 5.16, 23.005], [7.823, 4.047, 22.716], [8.069, 1.453, 15.213], [7.5, 0.25, 18.941], [6.096, 7.089, 18.988], [9.574, 0.137, 20.812], [9.378, 0.235, 17.304], [9.574, 1.278, 24.478], [0.823, 6.572, 22.521], [8.059, 2.664, 18.379], [4.851, 4.733, 14.646], [2.669, 3.18, 15.908], [3.25, 3.528, 14.816], [0.8, 0.764, 16.935], [6.627, 9.558, 16.941], [2.748, 2.56, 20.034], [8.258, 8.762, 14.991], [4.449, 8.536, 20.32], [0.968, 6.753, 15.933], [6.23, 5.64, 17.6], [6.798, 6.945, 16.196], [0.562, 2.346, 18.471], [9.122, 10.475, 14.514], [0.82, 10.177, 18.956], [4.448, 6.602, 14.658], [4.457, 0.307, 18.879], [5.269, 7.921, 13.407], [2.295, 7.509, 19.557], [4.363, 8.648, 17.747], [1.146, 7.533, 16.774], [6.614, 6.741, 12.53], [4.41, 1.455, 20.491], [0.775, 5.042, 18.887], [0.462, 0.209, 15.027]]}, "structure_after_r2SCAN": {"cell_angstrom": [10.5, 10.5, 30.0], "elements": "O O O O Si O O Si O O O Si O O Si O O Si O O O O O O O O O O Si O Si O Si O O Si O Si O O O O Si O Si O O Si O O Si Si Si O O Si O O O O O Si Si O Si Si O Si Si Si O O O O O O O O O O Hf Hf Hf Hf Hf O Hf O O Hf Hf O O O O O O O O Hf O O O Hf Hf O Hf O O Hf Hf O Hf O O Hf O O O O O O Hf O O Hf Hf Hf O O Hf Hf Hf O Hf O O O O O O O O O Sn C O Sn O O O O C Sn O O Sn O O O Sn O O O O Sn O O", "tags": "010000101011000010001100101101100111011101101010101010001111111000110110212121212221211122121222221122121221111222212111122112112111222211111221111111111111111111111111", "positions_angstrom": [[1.927, 1.31, 7.859], [3.823, 7.727, 12.1], [3.949, 4.829, 6.088], [0.362, 1.265, 5.738], [1.901, 1.433, 6.226], [4.692, 8.739, 5.604], [6.093, 9.336, 11.863], [2.369, 4.428, 6.218], [1.271, 1.408, 12.252], [0.579, 6.617, 7.662], [0.474, 6.706, 11.869], [7.796, 8.181, 16.193], [9.398, 4.539, 7.439], [5.057, 4.369, 8.288], [8.849, 8.543, 6.283], [2.846, 0.21, 5.712], [1.404, 9.186, 12.026], [0.757, 1.27, 8.975], [10.086, 7.746, 5.562], [2.122, 8.178, 6.083], [8.788, 10.231, 12.417], [8.75, 5.32, 11.77], [7.41, 8.107, 5.65], [7.438, 3.297, 8.664], [5.198, 3.102, 10.404], [5.612, 6.641, 6.897], [4.82, 7.852, 9.657], [2.247, 7.501, 10.1], [5.364, 5.053, 6.858], [0.45, 4.026, 12.106], [4.215, 4.029, 11.323], [6.166, 9.104, 7.722], [8.04, 3.655, 7.187], [2.822, 3.245, 11.345], [0.028, 5.198, 9.763], [8.796, 8.463, 9.463], [9.86, 1.13, 8.171], [1.97, 0.119, 11.53], [3.616, 0.269, 11.798], [0.633, 2.56, 9.954], [2.357, 2.89, 5.664], [8.032, 9.836, 9.977], [7.474, 6.164, 11.246], [6.804, 4.389, 6.376], [1.282, 2.825, 11.433], [1.598, 4.3, 7.673], [4.489, 5.075, 18.466], [5.981, 8.136, 6.414], [6.517, 1.08, 11.54], [1.528, 5.65, 5.463], [5.151, 0.164, 11.299], [9.491, 1.085, 6.584], [6.148, 3.948, 9.41], [8.904, 10.156, 6.132], [3.611, 9.394, 7.91], [0.962, 7.053, 6.144], [4.985, 4.082, 12.74], [10.309, 8.477, 10.009], [7.991, 7.316, 10.241], [1.446, 0.171, 9.984], [6.63, 5.206, 10.277], [7.515, 10.251, 11.472], [3.734, 7.111, 10.627], [8.875, 8.168, 7.858], [4.966, 9.235, 8.801], [0.256, 5.11, 8.177], [3.918, 5.502, 10.695], [10.3, 5.315, 11.369], [3.306, 9.262, 6.31], [0.981, 7.979, 10.994], [5.084, 0.042, 9.696], [8.444, 2.309, 6.364], [2.781, 6.37, 24.258], [2.784, -0.026, 20.602], [2.777, 1.12, 24.261], [1.399, 2.401, 15.528], [6.279, 8.81, 24.316], [6.263, -0.023, 20.731], [4.526, 1.16, 22.306], [5.918, 4.146, 16.035], [9.78, 4.998, 22.786], [4.53, 2.413, 23.89], [1.03, 7.662, 23.888], [1.02, 6.324, 20.17], [8.028, 7.662, 23.888], [2.81, 10.529, 16.895], [9.474, 9.272, 18.82], [4.979, 9.397, 14.438], [8.028, 1.162, 22.306], [1.03, 2.412, 23.889], [0.977, 1.109, 20.109], [2.78, 8.81, 24.32], [1.054, 6.099, 15.322], [1.031, 3.884, 22.5], [1.025, 1.161, 22.304], [2.78, 3.561, 24.318], [9.778, 6.366, 24.258], [8.027, 6.412, 22.303], [8.894, 8.017, 17.359], [3.051, 9.245, 18.794], [6.278, 6.369, 24.258], [9.78, 3.558, 24.311], [2.856, 5.134, 20.599], [2.782, 10.248, 22.791], [2.801, 3.994, 18.74], [6.279, 1.12, 24.261], [6.279, 4.999, 22.787], [8.154, 5.154, 18.422], [9.693, 5.144, 20.582], [6.16, 9.096, 18.958], [7.866, 1.475, 20.201], [8.029, 9.135, 22.5], [6.279, 10.249, 22.79], [9.78, 8.806, 24.312], [6.28, 3.56, 24.315], [7.652, 1.114, 16.837], [4.527, 6.41, 22.301], [10.13, 7.568, 19.726], [2.885, 3.582, 16.758], [6.301, 5.488, 20.746], [9.74, 2.5, 20.408], [4.529, 3.883, 22.501], [4.529, 7.661, 23.888], [5.753, 1.281, 16.359], [6.204, 2.531, 20.167], [8.03, 2.413, 23.889], [4.734, 10.109, 16.226], [8.015, 6.444, 20.094], [4.529, 9.133, 22.502], [7.833, 8.409, 19.94], [9.722, 3.743, 18.885], [4.567, 6.418, 20.11], [9.781, 10.248, 22.788], [1.033, 9.135, 22.502], [2.78, 4.998, 22.788], [8.029, 3.885, 22.499], [8.408, 1.318, 15.044], [7.722, 0.086, 18.736], [6.257, 6.943, 18.762], [9.777, -0.02, 20.593], [9.612, 0.15, 17.168], [9.78, 1.116, 24.261], [1.028, 6.409, 22.304], [8.281, 2.518, 18.19], [4.731, 4.637, 14.562], [2.409, 3.158, 15.628], [2.998, 3.531, 14.548], [0.955, 0.704, 16.693], [6.798, 9.417, 16.761], [2.974, 2.407, 19.884], [8.378, 8.655, 14.766], [4.64, 8.395, 20.1], [1.28, 7.002, 16.013], [6.39, 5.508, 17.37], [6.963, 6.815, 15.983], [0.797, 2.239, 18.337], [9.358, 10.3, 14.287], [1.039, 10.025, 18.745], [4.434, 6.529, 14.643], [4.715, 0.166, 18.669], [5.295, 7.814, 13.357], [2.496, 7.389, 19.398], [4.469, 8.551, 17.513], [1.505, 7.902, 16.722], [6.674, 6.673, 12.543], [4.642, 1.311, 20.282], [0.991, 4.916, 18.653], [0.688, -0.209, 14.904]]}, "run_times": ["melt and quench of 2 cells with the learned potential PET-MAD, 64 runs (168 atoms): 2,251 to 5,944 s each on 4 vCPUs (AMD EPYC, Intel Xeon).", "r²SCAN relaxation, 119 runs (168 atoms): 182 to 920 s each on 16 vCPUs (AMD EPYC, Intel Xeon).", "HSE06 single point, 4 runs (168 atoms): 528 to 928 s each on 16 vCPUs (AMD EPYC, Intel Xeon)."]}